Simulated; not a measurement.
{"formula": "YbZnIn", "space_group": "P6_3/mmc", "property": "surface energy and work function", "of": {"face": "(0 0 0 1)", "terminations": ["Yb, with ZnIn at 1.78 Å beneath it as cut", "ZnIn, with Yb at 1.78 Å beneath it as cut"]}, "method": {"name": "r²SCAN on a slab", "program": "dft", "known_error": "In our r²SCAN tests, work functions were 0.2 eV too low on average and up to 0.7 (37 faces of 16 crystals), and five elements' mean surface energies within 21% of measurement; compounds' are untested."}, "notes": ["The surface stress is rough: in our test on one face of a metal, it went from 0.8 to 1.9 N/m with the mesh and the thickness.", "The cut breaks 15.7 Yb–In (3.24 Å), 15.7 Yb–Zn (3.24 Å) and 5.2 Yb–Yb (3.57 Å) bonds per nm², for the two new faces together.", "The slab's two sides differ, so its energy and stress are their means, and any pair of numbers is in the order of the terminations.", "The slab is bare and stoichiometric. A learned potential (PET-OMat) chose its cut and starting positions, from which r²SCAN relaxed it, with its middle held. A reconstruction may have been missed, and no other thickness was tried.", "The values leave out spin–orbit coupling.", "The remaining notes are on the crystal's structure and ground state.", "A real form can lie above another if it is made at high pressure or temperature. DFT can also misrank two forms, as r²SCAN puts rutile above anatase, and hcp Co above bcc.", "r²SCAN binds trivalent Yb too weakly, by about 0.6 eV for each Yb atom beyond its usual error, and divalent YbCl₂ by 0.4, in our tests against measurement. It also puts Yb's filled 4f levels too high, which narrows the gap of a compound of divalent Yb or closes it."], "caution": "Some of these results are doubtful; see the notes after them.", "structure": {"cell": {"a": 4.691, "c": 7.139}, "sites": [["Yb", "2a", 0, 0, 0], ["Zn", "2c", "1/3", "2/3", 0.25], ["In", "2d", "1/3", "2/3", 0.75]], "relaxed_in": "r²SCAN", "starting_structure": "a calculated one from the Materials Project", "slab": {"atoms": 12, "thickness_A": 14.3, "surface_cell": {"a": 4.69, "b": 4.69, "gamma": 120.0}}}, "values": {"mean_surface_energy_J_per_m2": 0.9, "work_function_eV": [2.67, 4.2], "mean_tensile_surface_stress_averaged_over_directions_N_per_m": 0.3, "outer_atoms_move_out_from_slab_middle_A": [{"Yb": -0.02}, {"Zn": -0.35, "In": -0.14}]}, "ground_state": {"method": "r²SCAN", "program": "dft", "energy_above_hull_meV_per_atom": 13, "magnetic_order": "none"}, "notes_on_the_results": {"notes": ["Relaxed in a learned potential, the crystal itself gains a little by distorting, which may have lowered this surface energy by up to 0.07 J/m².", "Another cut of this face gives 0.94 J/m².", "The remaining notes are on the crystal's structure and ground state.", "The crystal lies 13 meV per atom above another structure of this formula, one from OQMD in space group Pnma.", "Spin–orbit coupling takes the ground state's density of states at the Fermi level from 0.68 to 1.12 per eV per atom. So large a change may come from a sharp peak, and is then unreliable."]}, "run_times": {"this_property": ["The learned potential PET-OMat, first guess at the structure, which DFT may not use (6 atoms): 10 s on 4 vCPUs (AMD EPYC).", "The learned potential PET-OMat, screening and relaxations of candidate slabs, 4 runs (at most 112 atoms): from 30 s (1 face) to 3.1 min (13 faces) on 16 vCPUs (AMD EPYC), summing to 5.4 min.", "r²SCAN relaxation in a fixed cell, 4 runs (cell with vacuum): from 24 s (12 atoms, 64 k-points, 4 steps) to 96 s (48 atoms, 20 k-points, 5 steps) on 16 vCPUs (AMD EPYC), summing to 3.2 min.", "r²SCAN single point, 5 runs: from 26 s (24 atoms, 84 k-points, cell with vacuum) to 69 s (48 atoms, 35 k-points, cell with vacuum) on 16 vCPUs (AMD EPYC), summing to 3.6 min.", "r²SCAN single point, 3 runs: from 19 s (6 atoms, 1,440 k-points) to 60 s (6 atoms, 1,536 k-points) on 4 vCPUs (AMD EPYC), summing to 1.9 min.", "Together these used 3.4 vCPU-hours.", "These runs were for 4 cuts of its faces together."]}}